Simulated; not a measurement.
{"title": "Selective deposition: binding and first reactions of Mo(CO)₆ [hexacarbonylmolybdenum] on bare CoSi₂(111), ending in a Si–Co–Si trilayer", "notation": "A star marks what is bound to the surface. CO is carbonyl.", "series": [{"series": "Selective deposition: Mo(CO)₆ [hexacarbonylmolybdenum] on each surface", "what_changes": "the surface"}, {"series": "Selective deposition: each precursor on bare CoSi₂(111), ending in a Si–Co–Si trilayer", "what_changes": "the precursor"}], "method": {"slab": "The slab was cut from the bulk crystal, with 3 Si–Co–Si trilayers. The lowest is held at the bulk's places. For this record DFT relaxed all but the 27 held atoms of the slab's 81 (Co₂₇Si₅₄), in a periodic cell of 11.26 by 11.26 Å at 120° (1.10 nm²) that is 27.5 Å high.", "dft": "Plane-wave PAW DFT in our DFT code, with a cutoff of 540 eV (around which the plane waves fade out), a 3×3 mesh of k-points shifted from Γ by 0.5 and 0.5 of a step, Gaussian smearing of 0.2 eV and a dipole correction. Each gas is one molecule in a box, at the same cutoff. Structures were converged on r²SCAN+rVV10's own forces, to 0.03 eV/Å unless a doubt says otherwise, by our optimiser, in which a learned potential only chooses the next point. Each energy is then a single point with a search for lower electronic states, magnetic ones included. The values in optB88-vdW, rev-vdW-DF2 and RPBE are such single points on r²SCAN+rVV10's structures, and not those methods' own minima or saddles. RPBE has no dispersion term, so can put a state that dispersion binds, as it does a large adsorbed molecule, far too high. The values on a finer k-mesh are single points on the same structures.", "search_for_poses": "Poses of the whole molecule were proposed by the learned potential PET-MAD-S 1.6.0 and another learned potential, from 240 starts and by brief heating. DFT relaxed 6 of the lowest. The bound state is the lowest that stayed whole, of those and of the reactions' own starts, and a lower one may exist.", "search_for_reactions": "The sorts of reaction were chosen by rule, from the molecule's groups and the face's sites. Each was searched with the potential PET-MAD (PET-MAD-S 1.6, learned from r²SCAN without spin), with D3(BJ) added, from many docked starts at a few sites of each kind and from the lowest poses, by climbing from half-made bonds and by driving them. DFT followed the likeliest paths of the likeliest sorts, going by their tops and by how firmly their products are held. A product is its own path's, and a lower one may lie at another site. A saddle has a negative curvature in DFT, and was followed down on both sides. No barrier was searched for between the gas, the bound state and a path's own start. A lower path, or another reaction altogether, may exist.", "warnings": "The optimiser's points go through the program's interface for dynamics, which can warn of a trajectory's energy whenever the search jumps to an unrelated structure. A real change of electronic state at a given structure shows against its single point, and is then listed as a doubt.", "states": "All of these are r²SCAN+rVV10's, unless a key names another method. An atom's number is its place in the cell, and a bonded neighbour is any atom within about 1.3 times the sum of the covalent radii, which at a saddle can be a mere contact. Energies count from the surface before the step, with any arriving gas far away. An imaginary wavenumber is from DFT's curvature along a direction that the optimiser's model gave, so its size is a lower limit. Where a molecule has no bound empty level, its LUMO is a state of its box. A d band's centre is taken from 10 eV below the Fermi level to 5 eV above. The dipole is the whole cell's, and is positive where its positive end is on top. Lists of vibrations hold the other atoms still, and so can give a smaller imaginary one. Positions are those of the molecule and the atoms that hold it, with the vacuum along +z."}, "known_errors": ["This method's transition states missed our check against measurements: r²SCAN+rVV10 put 18 of 19, mostly of small molecules on silicon and metals, lower against the gas than experiments do, and was off by 0.38 eV on average (76% of their mean size, or 3.7 decades in a rate at 250 °C), and rev-vdW-DF2 by 0.30 eV (59%). A second check judged r²SCAN+rVV10's mean errors by pass marks that we fixed beforehand. Its measurements are mostly of small molecules, and its desorptions mostly of weakly bound ones, near 200 K. The 55 free-energy barriers to desorption from metals were 22% off, mostly too high, which passes, but is no better than guessing one value for all (rev-vdW-DF2 was 30% off, mostly too low, and misses). Without Au and Ag r²SCAN+rVV10's error is 32%, which would miss. The 31 on bare oxides and graphite were 18% off, which passes (rev-vdW-DF2 was 29% off, and misses). The 20 prefactors of desorption were 1.5 decades off, mostly too high, which only just passes, but is no better than guessing one value for all. The 16 free-energy barriers to a first reaction on metals were 26% off, mostly too low, which misses (rev-vdW-DF2 was 26% off, mostly too low, and misses). The 14 free-energy barriers to a layer's decomposition on metals were 51% off, mostly too high, which misses, and is no better than guessing one value for all (rev-vdW-DF2 was 50% off, and misses). The worst was four times too high, in a perfect layer that left its fragments no free site, and 3 more layers gave no value. The 10 chances that a precursor reacts at a collision were 4.2 decades off, too high in 8, which misses, and is no better than guessing one value for all (rev-vdW-DF2 was 4.0 decades off, too high in 8, and misses). About half of those references are our estimates from the dose that saturates a face, whereas the calculation is for its best site. The 12 chances that H₂ or CH₄ reacts at a collision with a metal were 1.6 decades off, too high in 12, which passes (rev-vdW-DF2 was 1.0 decades off, too high in 10, and passes). The 43 full layers' densities were 27% off, which misses. On metals the outcome was right for 42 of 43 molecules that react on heating, and 18 of 27 that leave whole, which misses. Another 5 of its slowest cases hadn't ended. No rate was checked for a precursor of Mo, Ru or Hf, on a native oxide, or for any precursor on a layer.", "In r²SCAN+rVV10, 39 bound states moved by 0.02 eV on average (1% of the binding), and by 0.2 eV at most. The tops of 34 fastest reactions moved by 0.11 eV (11% of the barrier): four were lower by 0.1 to 0.5 eV, and three were higher, the worst by 0.8 and 1.2 eV. Once a slower reaction's top fell by 0.5 eV, which made it the fastest. Both searches share their potentials and their rules for sites, so they can miss the same path.", "Four cases with cobalt's spin, three of them on its oxide, were repeated in VASP as r²SCAN+rVV10 single points. Of their 14 energies, 12 agree within 0.03 eV (by 1% of their mean size, on average). The other two are 0.4 and 1.1 eV higher in VASP (32% and 24%), which kept another spin in the first, and probably another electronic state in the second. Two repeats on the metal didn't finish.", "Outside the rates, energies are electronic ones, extrapolated to no smearing, with no zero-point, thermal or entropy terms and no spin–orbit coupling. They hold for this slab and coverage, and the slab's size wasn't varied for this case.", "The face is one ideal slab, without steps, defects or impurities other than any that its description names, and it carries one such molecule in each cell.", "These are calculated steps on ideal slabs, and no forecast of whether or where a film grows, even where the methods agree. A rule that we built on such steps called 22 of 50 published cases of selective deposition rightly (44%), where always saying “no selectivity” gets 25."], "doubts": ["Some of these results are doubtful; see the notes after them."], "binding": {"value": {"quantity": "adsorption energy, which is negative where it binds. With its sign turned it's the barrier to desorption, if none lies in the way of adsorption", "eV": {"r²SCAN+rVV10": -0.99, "optB88-vdW": -0.25, "rev-vdW-DF2": -0.45, "RPBE": 1.53, "r²SCAN+rVV10 on a finer k-mesh": -0.97}, "agreement": "The slab's 3 methods with dispersion agree on the sign, and span 0.74 eV, or 75% of r²SCAN+rVV10's value. RPBE, without dispersion, has the opposite sign to r²SCAN+rVV10."}, "relaxed_poses_above_the_lowest_in_r²SCAN+rVV10_eV": "0.00 (it reacted), 1.41, 1.67, 1.82, 1.83, 1.86. These are the relaxations' own energies, before any search for a lower magnetic state.", "held_by": "2 bonds between its C and the face's Co, 2 bonds between its O and the face's Si, 3 bonds between its C and the face's Si and 1 bond between its Mo and the face's Si", "shortest_distances_Å": {"its C to the face's Co": 1.8, "its O to the face's Si": 1.74, "its C to the face's Si": 1.97}, "its_most_stretched_bond": "Mo–C, by 24%", "states": {"the surface alone": {"bonded_neighbours_Å": {"Co71": "Si79 2.26, Si80 2.26, Si76 2.27, Si52 2.30, Si59 2.31, Si62 2.31, Si58 2.31", "Si75": "Co64 2.26, Co67 2.26, Co66 2.27, Si55 2.60, Si63 2.60, Si57 2.61"}, "bader_charges_e": {"Co71": -1.03, "Si75": 0.41}, "work_function_eV": 5.33, "d_band_centres_from_the_fermi_level_eV": {"Co71": -1.5}, "dipole_e_Å": -0.06}, "the free molecule": {"bonded_neighbours_Å": {"Mo82": "C91 2.05, C83 2.05, C89 2.05, C87 2.05, C85 2.05, C93 2.05", "C85": "O86 1.14, Mo82 2.05", "O94": "C93 1.14"}, "bader_charges_e": {"Mo82": 1.45, "C85": 0.93, "O94": -1.18}, "homo_lumo_gap_eV": {"r²SCAN+rVV10": 3.91}}, "the bound molecule": {"bonded_neighbours_Å": {"Co71": "C85 1.80, Si80 2.27, Si79 2.28, Si76 2.34, Si59 2.39, Si62 2.40, Si58 2.43, Si52 2.58", "Si75": "O94 1.74, Co64 2.30, Co67 2.31, Co66 2.32, Si63 2.59, Si57 2.62, Si55 2.62", "Mo82": "C83 2.00, C89 2.03, C91 2.04, C87 2.10, C85 2.17, C93 2.54, Si80 2.61", "C85": "O86 1.27, Co71 1.80, Mo82 2.17, Si76 2.18", "O94": "C93 1.39, Si75 1.74"}, "bader_charges_e": {"Co71": -0.64, "Si75": 1.09, "Mo82": 1.38, "C85": 0.34, "O94": -1.33, "sum over the atoms from the gas": -2.51}, "work_function_eV": 5.19, "dipole_e_Å": -0.01}}, "vibrations": {"method": "r²SCAN+rVV10, harmonic, with imaginary wavenumbers written as negative", "moving_atoms": "C6MoO6Si4", "zero_point_energy_less_the_reactants_eV": 0.02, "wavenumbers_per_cm": [2108, 2059, 2030, 1997, 1373, 954, 658, 642, 590, 573, 563, 547, 516, 502, 489, 477, 469, 460, 426, 412, 408, 399, 393, 390, 377, 363, 349, 344, 335, 328, 313, 308, 298, 276, 252, 237, 231, 223, 193, 138, 134, 115, 110, 102, 89, 82, 74, 62, 55, 37, 24]}, "positions_Å": "Si55 1.69 7.67 12.21; Si57 3.67 4.38 12.04; Si63 -0.25 4.51 12.21; Co64 -0.12 6.58 13.01; Co66 1.64 3.39 12.40; Co67 3.61 6.55 12.72; Co71 -0.04 0.11 13.26; Si74 3.46 2.31 13.55; Si75 1.78 5.41 13.54; Si76 -2.02 -1.11 13.54; Si80 0.00 2.36 13.52; Mo82 0.68 1.30 15.80; C83 0.04 0.18 17.33; O84 -0.38 -0.45 18.19; C85 -0.60 -0.23 14.94; O86 -1.57 -0.97 15.30; C87 2.46 0.23 16.11; O88 3.37 -0.24 16.62; C89 -0.97 2.42 16.15; O90 -1.85 3.03 16.57; C91 1.47 2.58 17.19; O92 1.86 3.29 17.99; C93 1.83 3.06 14.37; O94 1.87 4.34 14.91"}, "reactions": [{"sort": "scission of its Mo–CO bond", "equation": "Mo(CO)₆ → Mo(CO)₅* + CO*", "reacting_bonds": {"where_the_path's_search_began": "with only the ligand brought to a Si atom bonded to three Co and three Si", "bonds_to_break": ["Mo82–C93"], "pairs_that_the_search_drew_together": ["C93–Si74"]}, "outcome": "One saddle was found on the path. DFT relaxed another start to a lower form of the product than the path's end, and that gives the reaction energy. No way to it was joined.", "doubts": ["Some of these results are doubtful; see the notes after them."], "values": [{"quantity": "barrier, from the bound molecule to the highest saddle", "eV": {"r²SCAN+rVV10": 0.19, "optB88-vdW": 0.19, "rev-vdW-DF2": 0.15, "RPBE": 0.17, "r²SCAN+rVV10 on a finer k-mesh": 0.19}, "agreement": "The slab's 3 methods with dispersion span 0.04 eV, or 21% of r²SCAN+rVV10's value."}, {"quantity": "energy of the highest saddle, from the reactants apart", "eV": {"r²SCAN+rVV10": -0.8, "optB88-vdW": -0.07, "rev-vdW-DF2": -0.29, "RPBE": 1.7, "r²SCAN+rVV10 on a finer k-mesh": -0.78}, "agreement": "The slab's 3 methods with dispersion agree on the sign, and span 0.73 eV, or 91% of r²SCAN+rVV10's value. RPBE, without dispersion, has the opposite sign to r²SCAN+rVV10."}, {"quantity": "reaction energy with all the products on the surface, from the reactants apart", "eV": {"r²SCAN+rVV10": -2.29, "optB88-vdW": -1.87, "rev-vdW-DF2": -1.91, "RPBE": -0.35, "r²SCAN+rVV10 on a finer k-mesh": -2.28}, "agreement": "The slab's 3 methods with dispersion agree on the sign, and span 0.42 eV, or 18% of r²SCAN+rVV10's value. RPBE, without dispersion, has the same sign as r²SCAN+rVV10."}], "notes": ["In the potential, 2 of the 10 paths that were found reached the product with no saddle."], "states": [{"state": "the path's start", "is": "a minimum", "energy_eV": -0.99, "lengths_Å": {"Mo82–C93": 2.55, "C93–Si74": 1.97}, "bonded_neighbours_Å": {"Si74": "C93 1.97, Co69 2.29, Co65 2.30, Co66 2.42, Si62 2.56, Si57 2.57, Si56 2.80", "Mo82": "C83 2.00, C89 2.03, C91 2.04, C87 2.10, C85 2.17, C93 2.55, Si80 2.61", "C93": "O94 1.39, Si74 1.97, Si80 2.14, Co66 2.01, Mo82 2.55"}, "bader_charges_e": {"Si74": 0.88, "Mo82": 1.38, "C93": -0.63, "sum over the atoms from the gas": -2.52}, "work_function_eV": 5.19, "dipole_e_Å": 0.0, "other_bonds_since_the_reactants": "Co66–C93, Co71–C85, Si75–O94, Si76–C85, Si76–O86, Si80–Mo82 and Si80–C93 formed, and Si47–Si63 parted"}, {"state": "the saddle", "is": "a saddle", "energy_eV": -0.8, "lengths_Å": {"Mo82–C93": 2.86, "C93–Si74": 1.95}, "imaginary_wavenumber_per_cm": 73, "bonded_neighbours_Å": {"Si74": "C93 1.95, Co69 2.25, Co65 2.26, Co66 2.41, Si57 2.64, Si56 2.67, Si62 2.68", "Mo82": "C83 1.97, C89 2.03, C91 2.05, C87 2.09, C85 2.15, Si80 2.70, Si79 3.06", "C93": "O94 1.31, Co66 1.87, Si74 1.95, Si75 2.42"}, "bader_charges_e": {"Si74": 0.92, "Mo82": 1.38, "C93": -0.15, "sum over the atoms from the gas": -2.17}, "work_function_eV": 5.25, "dipole_e_Å": -0.04, "other_bonds_since_the_reactants": "Co66–C93, Co71–C85, Si75–C93, Si75–O94, Si76–C85, Si76–O86, Si79–Mo82 and Si80–Mo82 formed"}, {"state": "the path's end", "is": "a minimum", "energy_eV": -1.12, "lengths_Å": {"Mo82–C93": 3.57, "C93–Si74": 1.93}, "bonded_neighbours_Å": {"Si74": "C93 1.93, Co69 2.24, Co65 2.24, Co66 2.43, Si56 2.68, Si57 2.71, Si62 2.77", "Mo82": "C83 1.97, C87 2.02, C91 2.05, C89 2.11, C85 2.16, Si79 2.57, Si80 3.14", "C93": "O94 1.26, Co66 1.80, Si74 1.93, Si75 2.26"}, "bader_charges_e": {"Si74": 0.94, "Mo82": 1.32, "C93": 0.01, "sum over the atoms from the gas": -2.09}, "work_function_eV": 5.24, "dipole_e_Å": -0.03, "other_bonds_since_the_reactants": "Co66–C93, Co71–C85, Si75–C93, Si75–O94, Si76–C85, Si76–O86, Si79–Mo82 and Si80–Mo82 formed"}, {"state": "the products together on the surface", "bonded_neighbours_Å": {"Si74": "Co69 2.22, Co65 2.22, Co66 2.30, Si56 2.56, Si62 2.61, Si57 2.63", "Mo82": "C83 1.98, C89 2.05, C85 2.05, C87 2.06, C91 2.07, Si80 2.94, Si76 2.95", "C93": "O94 1.15, Co66 1.73"}, "bader_charges_e": {"Si74": 0.51, "Mo82": 1.34, "C93": 0.86}, "work_function_eV": 5.36, "dipole_e_Å": -0.08}], "vibrations_at_its_top": {"method": "r²SCAN+rVV10, harmonic, with imaginary wavenumbers written as negative", "moving_atoms": "C6MoO6Si5", "zero_point_energy_less_the_reactants_eV": 0.0, "wavenumbers_per_cm": [2095, 2052, 2006, 1966, 1384, 1174, 666, 575, 556, 545, 521, 515, 500, 488, 483, 479, 477, 443, 426, 419, 413, 399, 389, 378, 374, 358, 352, 336, 330, 326, 322, 320, 314, 302, 299, 247, 233, 227, 224, 207, 198, 149, 135, 126, 115, 103, 92, 87, 82, 70, 58, 50, 35, -55]}, "positions_Å": {"the saddle": "Si56 5.64 1.09 12.11; Si57 3.74 4.31 12.07; Si62 1.86 1.03 12.11; Co65 3.75 0.05 12.90; Co66 1.80 3.23 12.66; Co69 5.58 3.26 12.92; Co71 -0.02 0.00 13.23; Si74 3.74 2.18 13.64; Si75 1.89 5.38 13.61; Si76 -2.00 -1.18 13.53; Si79 1.95 -1.07 13.63; Si80 -0.04 2.24 13.53; Mo82 0.93 0.95 15.70; C83 -0.02 0.24 17.26; O84 -0.63 -0.18 18.13; C85 -0.58 -0.35 14.92; O86 -1.59 -1.04 15.29; C87 2.28 -0.60 16.06; O88 3.02 -1.29 16.61; C89 -0.20 2.59 16.09; O90 -0.74 3.50 16.54; C91 2.28 1.95 16.87; O92 3.02 2.46 17.58; C93 2.27 3.16 14.47; O94 2.19 4.32 15.07", "the products together on the surface": "Si56 5.64 1.07 12.11; Si57 3.72 4.33 12.18; Si62 1.87 1.11 12.18; Co65 3.75 0.00 12.91; Co66 1.85 3.25 13.30; Co69 5.62 3.25 12.92; Si74 3.84 2.11 13.59; Si76 -1.86 -1.06 13.62; Si80 -0.10 2.07 13.66; Mo82 -0.41 0.16 15.89; C83 -0.41 0.14 17.87; O84 -0.41 0.14 19.01; C85 -2.42 -0.17 16.16; O86 -3.48 -0.34 16.56; C87 -0.10 -1.86 16.17; O88 0.04 -2.93 16.53; C89 -0.84 2.14 16.21; O90 -1.12 3.17 16.63; C91 1.60 0.48 16.21; O92 2.67 0.61 16.60; C93 1.93 3.42 15.02; O94 1.98 3.53 16.17"}, "notes_on_the_results": {"doubts": ["At the path's start Mo82–C93 parted already. No saddle was located for that, and one may lie higher.", "By the path's start, Si47–Si63 parted too."]}}], "rates": {"about": "Rates are by transition-state theory, from each named method's energies on r²SCAN+rVV10's structures, with a value for each temperature. The spread is the range of the methods' logarithms. rev-vdW-DF2 and optB88-vdW are close kin, so their agreement shows little. Gases are ideal, with their translation, rigid rotation, symmetry number and spin. Calculated vibrations are r²SCAN+rVV10's harmonic ones, of the whole molecule and of the surface's light atoms that it engages. A small imaginary one counts as real, and any under 50 cm⁻¹ is raised to that. Every site is taken to cover 0.2 nm², to match the calculated one, to ignore its neighbours and to trap each molecule that strikes it while it's empty. Desorption follows from that by detailed balance. “At once” marks a constant over kT/h, about 10¹³ s⁻¹, where this theory fails and no spread is given. A reaction's rate is how fast an unreacted site is converted for good, if that were its only reaction. A product can fall back until its by-product leaves, or until a further step uses it up, which is assumed to take a second. Only the time that a site spends unreacted is counted, so a rate can exceed that step's. The rate includes the wait for a molecule, so it can't exceed the collisions, and methods that all reach that limit may still differ on the barrier. Tunnelling, other conformers and a weakly bound molecule's free gliding are left out, so the spread isn't the whole error. These are single steps on an ideal face, and not rates of growth.", "celsius": [150, 250, 350, 450], "gas_pressure_Pa": 10, "log10_collisions_with_a_site_per_second": [4.2, 4.2, 4.1, 4.1], "the_whole_molecule": {"vibrations": "calculated", "entropy_of_adsorption_J_per_mol_K_at_250_C_and_1_bar": -242, "desorption": {"log10_prefactor_per_second_at_250_C": 20.6, "arrhenius_activation_energy_eV_at_250_C": {"r²SCAN+rVV10": 0.95}, "log10_rate_constant_per_second": {"r²SCAN+rVV10": [9.2, 11.4, 12.9, "at once"], "rev-vdW-DF2": ["at once", "at once", "at once", "at once"], "optB88-vdW": ["at once", "at once", "at once", "at once"]}}, "log10_share_of_sites_taken_if_it_did_not_react": {"r²SCAN+rVV10": [-5.0, -7.3, -8.8, -9.8], "rev-vdW-DF2": [-11.5, -12.5, -13.2, -13.6], "optB88-vdW": [-13.8, -14.3, -14.7, -14.9], "spread": [8.8, 7.0, 5.9, 5.1]}}, "reactions": [{"equation": "Mo(CO)₆ → Mo(CO)₅* + CO*", "note": "By r²SCAN+rVV10 at 450 °C its product mostly falls back, so its rate rests on the assumed further step, and would be higher if that is quicker, as when its parts move apart on the metal or one of them desorbs.", "vibrations": "calculated", "over_its_transition_state_from_the_bound_molecule": {"log10_prefactor_per_second_at_250_C": 12.8, "arrhenius_activation_energy_eV_at_250_C": {"r²SCAN+rVV10": 0.19, "rev-vdW-DF2": 0.15, "optB88-vdW": 0.19}, "log10_rate_constant_per_second": {"r²SCAN+rVV10": [10.5, 11.0, 11.2, 11.4], "rev-vdW-DF2": [11.0, 11.3, 11.5, 11.7], "optB88-vdW": [10.5, 11.0, 11.2, 11.5], "spread": [0.5, 0.3, 0.3, 0.3]}}, "log10_reverse_rate_constant_per_second": {"r²SCAN+rVV10": [-6.6, -3.3, -1.1, 0.5], "rev-vdW-DF2": [-8.0, -4.5, -2.1, -0.3], "optB88-vdW": [-10.3, -6.3, -3.6, -1.7], "spread": [3.7, 3.0, 2.5, 2.2]}, "log10_rate_of_first_reaching_its_product_per_site_per_second": {"r²SCAN+rVV10": [4.2, 3.5, 2.5, 1.6], "rev-vdW-DF2": [-0.5, -1.2, -1.6, -1.9], "optB88-vdW": [-3.2, -3.4, -3.5, -3.5], "spread": [7.4, 6.9, 6.0, 5.1]}, "log10_rate_per_site_per_second": {"r²SCAN+rVV10": [4.2, 3.5, 2.4, 1.0], "rev-vdW-DF2": [-0.5, -1.2, -1.6, -2.1], "optB88-vdW": [-3.2, -3.4, -3.5, -3.5], "spread": [7.4, 6.9, 5.9, 4.5]}}]}, "notes_on_the_results": {"doubts": ["The face has rearranged under the bound molecule, in that 1 of its Si–Si bonds parted. The binding includes that, and no barrier to it was searched for.", "The bound molecule has a bond far longer than in the gas (Mo–C, by 24%), so it's only loosely called whole."]}, "run_times": ["placing of the adsorbate's starts, by geometry alone: 3 s on 4 vCPUs (Intel Xeon).", "relaxations with a learned potential, and not DFT, 2 runs (94 atoms): 3 to 55 s each on one shared H100.", "anneals by molecular dynamics, and relaxations with a learned potential, and not DFT, 3 runs (94 atoms): 38 to 71 s each on one shared H100.", "search for poses with the learned potential PET-MAD-S 1.6.0 and D3 (94 atoms): 1,667 s on 16 vCPUs (Intel Xeon).", "r²SCAN+rVV10 relaxation in our DFT code, with the learned potential PET-MAD choosing the steps, 9 runs (81 to 94 atoms): 115 to 1,969 s each on 16 vCPUs (AMD EPYC, Intel Xeon).", "r²SCAN+rVV10 single point in our DFT code, with a search for lower electronic states, 12 runs (81 to 94 atoms): 387 to 1,667 s each on 16 vCPUs (AMD EPYC, Intel Xeon).", "r²SCAN+rVV10 relaxation of a molecule in our DFT code, with the learned potential PET-MAD choosing the steps (13 atoms): 85 s on 8 vCPUs (AMD EPYC).", "r²SCAN+rVV10 single point of a molecule in our DFT code, with a search for lower electronic states, 2 runs (13 atoms): 46 to 60 s each on 8 vCPUs (AMD EPYC).", "search for the step's paths with the learned potential PET-MAD and D3(BJ) (94 atoms): 3,649 s on 16 vCPUs (Intel Xeon).", "r²SCAN+rVV10 search for saddles and their ends in our DFT code, with the learned potential PET-MAD choosing the steps, 3 runs (94 atoms): 477 to 7,437 s each on 32 vCPUs (AMD EPYC, Intel Xeon).", "rev-vdW-DF2 single point of a molecule in our DFT code, with a search for lower electronic states (13 atoms): 25 s on 8 vCPUs (AMD EPYC).", "optB88-vdW single point of a molecule in our DFT code, with a search for lower electronic states (13 atoms): 25 s on 8 vCPUs (AMD EPYC).", "RPBE single point of a molecule in our DFT code, with a search for lower electronic states (13 atoms): 19 s on 8 vCPUs (AMD EPYC).", "rev-vdW-DF2 single point in our DFT code, with a search for lower electronic states, 4 runs (81 to 94 atoms): 406 to 728 s each on 16 vCPUs (AMD EPYC, Intel Xeon).", "optB88-vdW single point in our DFT code, with a search for lower electronic states, 4 runs (81 to 94 atoms): 228 to 529 s each on 16 vCPUs (AMD EPYC, Intel Xeon).", "RPBE single point in our DFT code, with a search for lower electronic states, 4 runs (81 to 94 atoms): 350 to 663 s each on 16 vCPUs (AMD EPYC, Intel Xeon).", "r²SCAN+rVV10 single point in our DFT code, with a search for lower electronic states, 4 runs (81 to 94 atoms): 457 to 1,993 s each on 32 vCPUs (AMD EPYC, Intel Xeon).", "rev-vdW-DF2 single points on 3 structures in our DFT code, with a search for lower electronic states, 2 runs (94 atoms): 702 to 1,960 s each on 16 vCPUs (AMD EPYC, Intel Xeon).", "optB88-vdW single points on 3 structures in our DFT code, with a search for lower electronic states, 2 runs (94 atoms): 1,197 to 3,265 s each on 16 vCPUs (Intel Xeon).", "RPBE single points on 3 structures in our DFT code, with a search for lower electronic states, 2 runs (94 atoms): 662 to 1,714 s each on 16 vCPUs (AMD EPYC, Intel Xeon).", "r²SCAN+rVV10 single points on 3 structures in our DFT code, with a search for lower electronic states, 2 runs (94 atoms): 3,598 to 4,086 s each on 32 vCPUs (AMD EPYC, Intel Xeon).", "r²SCAN+rVV10 force constants by finite differences in our DFT code, 12 runs (81 to 94 atoms): 354 to 5,853 s each on 16 vCPUs (AMD EPYC, Intel Xeon).", "r²SCAN+rVV10 force constants by finite differences in our DFT code (13 atoms): 432 s on 8 vCPUs (AMD EPYC)."]}